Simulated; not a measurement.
{"material": "amorphous SiO₂/largely crystalline HfO₂ with an oxide layer of 75% Be and 25% Li", "family": "dipole layers between amorphous silica and largely crystalline hafnia", "design": {"dopant": "Li", "codopant": "Be", "share": 75}, "added_cations_1e14_per_cm2": {"Be": 5.44, "Li": 1.81}, "method": "Learned potentials made this structure. NEP89 quenched the two films, and PET-MAD relaxed them, and then, with every mass set to 25 u, melted the middle of the stack at 5000 K, held it at 3200 K for 4.5 ps, cooled it to 1400 K in 9 ps and then to 100 K, and relaxed it. r²SCAN at 500 eV (PAW, Γ point, dipole correction) then relaxed it for up to 12 steps, towards 0.12 eV/Å. Atoms tagged 0 stayed where the potentials put them, and those tagged 2 moved as one body. The undoped stacks' and crystalline oxides' values were calculated beforehand in the DFT code, with the same PAW files. A threshold shift is the vacuum step of a blank, which is the same stack with a layer of HfO₂, less this stack's.", "check_against_measurements": "This method missed its check: for six elements, differences between mean shifts were 0.32 V off, where 0.25 was allowed and predicting no change gives 0.44. That supports a large change's direction, and not its size. The other quantities are unchecked. No measured shift was compared for Be. No measured shift was compared for Li.", "limits": "There is no silicon channel, gate metal or fixed charge, and the layer was put at the interface by hand. The potentials have no explicit long-range electrostatics. PET-MAD's energies favour large dipoles more than r²SCAN's do, so it probably exaggerates differences between layers. The slab's free faces can set its gap. The melt's height is fixed by an assumed volume for each oxide, which the added thickness mostly repeats.", "note": "This is one small glass. Its step scatters from glass to glass by 0.6 to 1.2 V, depending on the layer, so only the mean of many is a prediction. A state's shares are as the DFT code divides it among the atoms, and another division would give other shares.", "zero_of_the_shifts": "The blank only adds HfO₂ to HfO₂, which should shift nothing, yet its vacuum step lies 0.26 ± 0.05 V from that of the stack with no layer, for an unknown cause. So the zero of these shifts is unsure by about that much, and those from the blank were mostly more negative than the measured ones. This layer's mean shift is negative from the blank and positive from the stack with no layer, so the calculation doesn't show which way it moves a threshold.", "threshold_shift_of_all_cells_V": {"mean": -0.21, "standard_error": 0.079, "cells": 128, "mean_from_the_stack_with_no_layer": 0.055}, "r2SCAN": {"vacuum_step_hafnia_less_silica_eV": -1.708, "slab_gap_eV": 3.585, "highest_filled_state_shares": {"Si": 0.0, "O": 0.95, "Hf": 0.05, "Be": 0.0, "Li": 0.0}, "lowest_empty_state_shares": {"Si": 0.0, "O": 0.46, "Hf": 0.54, "Be": 0.0, "Li": 0.0}, "threshold_shift_V": 0.547, "largest_force_left_eV_per_angstrom": 0.119, "dopants": {"Be": {"effective_coordination_number": 3.17, "oxygen_bond_angstrom": 1.572, "share_of_its_oxygens_on_Si": 0.5, "share_of_its_oxygens_on_Hf": 0.67}, "Li": {"effective_coordination_number": 2.83, "oxygen_bond_angstrom": 1.99, "share_of_its_oxygens_on_Si": 1.0, "share_of_its_oxygens_on_Hf": 0.5}}, "Si_O_Si_bridges": 35, "oxygens_on_one_Si": 26, "O_O_bonds": 0}, "structure_from_the_learned_potentials": {"cell_angstrom": [10.5, 10.5, 28.0], "elements": "Si Si O O Si O Si O Si Si O O O O O O Si O O Si O O Si O O O O O Si O O O O Si O O Si Si O O Si O Si Si O O Si Si O O O O O O Si O O O O O O O Si O O Si O Si Si O O Si O O O O O O Hf O Hf O O O Hf O O O O O O O Hf O O Hf O O O Hf O Hf Hf Hf Hf O Hf O Hf Hf O Hf O O O O O Hf O O Hf Hf O O Hf Hf O O O O O O O O O Hf Hf O O O Hf O Hf Hf O Be O Be Li O Be Be O O Be Be Li O O", "tags": "010100001110000111011110010011111110011000011100010101100011100111101110222111122111211111221222111121221221211221212112212121111211122211211112111111111111111", "positions_angstrom": [[4.026, 0.804, 6.231], [9.306, 3.786, 10.805], [7.85, 9.579, 5.385], [7.812, 6.872, 9.839], [6.425, 9.243, 6.143], [7.815, 1.216, 8.599], [9.622, 6.257, 6.06], [5.628, 2.714, 8.878], [5.285, 7.002, 11.671], [0.675, 1.85, 12.526], [0.918, 6.055, 12.015], [0.784, 2.546, 5.54], [5.471, 4.987, 5.591], [0.204, 5.222, 5.36], [9.85, 6.064, 7.679], [2.019, 8.292, 11.368], [6.922, 2.093, 9.632], [10.062, 2.613, 11.635], [6.724, 6.075, 7.652], [6.423, 6.357, 9.224], [0.383, 2.128, 14.106], [3.546, 3.969, 10.333], [7.687, 4.556, 15.061], [9.876, 7.841, 5.713], [8.093, 5.905, 5.551], [5.747, 8.426, 12.28], [2.8, 4.302, 5.479], [1.184, 4.244, 7.553], [6.171, 10.448, 16.91], [6.13, 1.372, 16.073], [1.464, 6.266, 9.431], [2.246, 1.957, 9.357], [6.35, 1.166, 10.882], [4.686, 4.005, 9.19], [5.856, 4.963, 9.762], [3.598, 0.368, 7.764], [8.024, 10.09, 8.508], [1.052, 7.114, 10.791], [5.288, 7.293, 10.034], [4.524, 2.376, 6.075], [1.084, 0.961, 5.843], [5.212, 10.276, 5.758], [9.383, 9.387, 5.955], [8.634, 8.025, 10.625], [8.913, 5.08, 11.646], [3.378, 0.08, 11.649], [1.238, 4.073, 5.941], [2.177, 0.593, 8.553], [4.113, 4.438, 7.732], [0.982, 8.337, 16.383], [6.049, 7.687, 5.744], [6.244, 5.852, 12.354], [2.629, 0.649, 5.362], [8.154, 9.457, 9.997], [6.14, 1.549, 12.473], [6.734, 9.429, 7.745], [9.28, 9.691, 7.56], [1.032, 0.646, 7.431], [7.926, 3.194, 10.202], [8.921, 0.97, 16.345], [1.786, 9.935, 9.589], [10.432, 10.447, 5.262], [4.257, 4.004, 6.174], [8.833, 10.226, 14.076], [4.63, 9.93, 17.0], [1.964, 9.914, 11.208], [10.188, 7.842, 10.328], [0.467, 5.274, 8.573], [1.947, 8.224, 15.012], [8.468, 7.91, 12.237], [0.813, 0.267, 12.042], [6.55, 6.152, 6.058], [5.526, 9.815, 21.926], [7.992, 8.396, 20.584], [2.977, 9.939, 22.04], [2.45, 9.836, 18.339], [6.069, 4.386, 14.917], [0.334, 1.25, 20.072], [2.68, 0.222, 16.548], [10.5, 9.966, 22.083], [9.828, 1.392, 21.73], [5.492, 7.401, 17.278], [0.325, 8.203, 20.071], [6.232, 7.274, 14.78], [9.595, 4.729, 21.597], [7.906, 5.466, 16.399], [3.746, 4.275, 17.654], [7.58, 6.466, 18.632], [6.849, 10.236, 18.344], [0.328, 4.675, 19.907], [3.088, 6.596, 21.967], [8.016, 4.544, 20.413], [9.709, 9.611, 15.849], [0.592, 3.055, 21.876], [8.461, 6.422, 22.058], [6.748, 10.0, 20.357], [7.295, 2.481, 13.106], [2.158, 2.472, 12.039], [5.27, 5.245, 19.828], [7.7, 1.285, 14.716], [5.556, 1.34, 20.121], [4.024, 8.315, 18.221], [4.231, 8.278, 21.478], [1.921, 3.051, 20.351], [7.288, 8.74, 13.691], [2.744, 8.305, 20.064], [1.633, 10.002, 20.433], [9.44, 3.568, 17.835], [4.283, 1.092, 21.731], [10.379, 2.45, 16.098], [0.479, 6.077, 17.754], [9.653, 8.071, 21.635], [0.401, 6.482, 21.939], [5.313, 8.392, 19.772], [2.822, 4.843, 20.123], [8.503, 3.182, 15.29], [5.809, 1.782, 22.738], [4.817, 3.266, 16.314], [3.932, 6.459, 12.455], [8.679, 3.002, 22.439], [6.957, 6.37, 20.54], [2.182, 5.342, 16.518], [8.067, 0.912, 21.009], [3.05, 7.032, 15.273], [4.351, 4.979, 21.632], [4.742, 6.03, 14.279], [6.402, 0.176, 13.379], [0.733, 0.616, 16.376], [0.818, 8.075, 13.89], [3.507, 3.056, 21.801], [9.191, 8.35, 17.382], [3.414, 1.937, 16.177], [0.687, 5.438, 15.005], [5.58, 6.808, 21.914], [2.761, 1.187, 20.209], [1.715, 6.506, 20.369], [10.204, 6.417, 13.66], [3.039, 6.525, 18.258], [6.039, 4.335, 22.418], [1.221, 3.655, 17.194], [7.379, 7.467, 16.692], [8.822, 7.792, 14.918], [7.765, 4.47, 18.203], [6.868, 2.849, 21.499], [3.612, 4.595, 15.154], [0.163, 4.55, 18.176], [2.732, 9.617, 14.904], [3.973, 5.246, 18.8], [2.731, 5.076, 11.797], [8.312, 5.414, 13.884], [2.535, 2.832, 10.484], [3.426, 1.493, 12.275], [4.685, 2.13, 12.74], [7.088, 9.5, 15.891], [7.688, 5.386, 12.452], [0.028, 7.494, 17.376], [5.08, 9.819, 11.165], [6.28, 3.428, 17.709], [10.287, 4.263, 9.624]]}, "structure_after_r2SCAN": {"cell_angstrom": [10.5, 10.5, 28.0], "elements": "Si Si O O Si O Si O Si Si O O O O O O Si O O Si O O Si O O O O O Si O O O O Si O O Si Si O O Si O Si Si O O Si Si O O O O O O Si O O O O O O O Si O O Si O Si Si O O Si O O O O O O Hf O Hf O O O Hf O O O O O O O Hf O O Hf O O O Hf O Hf Hf Hf Hf O Hf O Hf Hf O Hf O O O O O Hf O O Hf Hf O O Hf Hf O O O O O O O O O Hf Hf O O O Hf O Hf Hf O Be O Be Li O Be Be O O Be Be Li O O", "tags": "010100001110000111011110010011111110011000011100010101100011100111101110222111122111211111221222111121221221211221212112212121111211122211211112111111111111111", "positions_angstrom": [[4.026, 0.804, 6.231], [9.321, 3.772, 10.767], [7.85, 9.579, 5.385], [7.854, 6.89, 9.803], [6.425, 9.243, 6.143], [7.815, 1.216, 8.599], [9.622, 6.257, 6.06], [5.628, 2.714, 8.878], [5.371, 7.089, 11.64], [0.73, 1.86, 12.471], [0.954, 6.137, 12.024], [0.784, 2.546, 5.54], [5.471, 4.987, 5.591], [0.204, 5.222, 5.36], [9.85, 6.064, 7.679], [2.076, 8.301, 11.349], [6.926, 2.095, 9.623], [10.084, 2.604, 11.614], [6.724, 6.075, 7.652], [6.456, 6.365, 9.215], [0.468, 2.152, 14.051], [3.565, 3.983, 10.324], [7.91, 4.625, 14.986], [9.876, 7.841, 5.713], [8.093, 5.905, 5.551], [5.85, 8.515, 12.234], [2.8, 4.302, 5.479], [1.184, 4.244, 7.553], [6.424, 10.532, 16.833], [6.386, 1.454, 16.002], [1.474, 6.265, 9.424], [2.235, 1.955, 9.359], [6.369, 1.172, 10.885], [4.706, 4.02, 9.183], [5.872, 4.982, 9.768], [3.598, 0.368, 7.764], [8.024, 10.09, 8.508], [1.084, 7.151, 10.76], [5.345, 7.337, 10.006], [4.524, 2.376, 6.075], [1.084, 0.961, 5.843], [5.212, 10.276, 5.758], [9.383, 9.387, 5.955], [8.682, 8.034, 10.587], [8.917, 5.102, 11.508], [3.442, 0.095, 11.617], [1.238, 4.073, 5.941], [2.177, 0.593, 8.553], [4.113, 4.438, 7.732], [1.307, 8.436, 16.39], [6.049, 7.687, 5.744], [6.352, 5.955, 12.342], [2.629, 0.649, 5.362], [8.166, 9.47, 10.001], [6.214, 1.591, 12.478], [6.734, 9.429, 7.745], [9.28, 9.691, 7.56], [1.032, 0.646, 7.431], [7.949, 3.177, 10.166], [9.159, 1.004, 16.243], [1.82, 9.919, 9.575], [10.432, 10.447, 5.262], [4.257, 4.004, 6.174], [9.014, 10.258, 13.971], [4.883, 10.015, 16.946], [2.027, 9.922, 11.187], [10.239, 7.899, 10.28], [0.467, 5.274, 8.573], [2.209, 8.321, 14.985], [8.542, 7.89, 12.201], [0.874, 0.274, 12.014], [6.55, 6.152, 6.058], [5.831, 9.918, 21.841], [8.297, 8.499, 20.498], [3.282, 10.042, 21.954], [2.696, 9.962, 18.296], [6.296, 4.463, 14.856], [0.637, 1.367, 19.991], [2.925, 0.296, 16.49], [10.804, 10.069, 21.997], [10.133, 1.495, 21.644], [5.751, 7.468, 17.226], [0.621, 8.29, 19.983], [6.434, 7.334, 14.735], [9.9, 4.832, 21.511], [8.143, 5.54, 16.319], [4.006, 4.354, 17.599], [7.876, 6.569, 18.551], [7.125, 10.324, 18.257], [0.616, 4.761, 19.826], [3.393, 6.699, 21.882], [8.321, 4.647, 20.327], [9.99, 9.667, 15.711], [0.896, 3.158, 21.791], [8.766, 6.525, 21.972], [7.053, 10.103, 20.271], [7.376, 2.546, 13.056], [2.214, 2.477, 12.012], [5.567, 5.335, 19.744], [7.937, 1.349, 14.612], [5.861, 1.443, 20.035], [4.305, 8.399, 18.146], [4.536, 8.381, 21.392], [2.226, 3.154, 20.265], [7.408, 8.812, 13.637], [3.049, 8.408, 19.978], [1.938, 10.105, 20.348], [9.684, 3.644, 17.776], [4.588, 1.195, 21.645], [10.587, 2.507, 16.056], [0.735, 6.168, 17.716], [9.958, 8.174, 21.549], [0.706, 6.585, 21.853], [5.609, 8.492, 19.693], [3.126, 4.946, 20.037], [8.722, 3.253, 15.222], [6.114, 1.885, 22.653], [5.067, 3.336, 16.255], [4.036, 6.53, 12.429], [8.984, 3.105, 22.353], [7.262, 6.473, 20.454], [2.441, 5.413, 16.484], [8.372, 1.015, 20.923], [3.274, 7.097, 15.216], [4.656, 5.082, 21.546], [4.953, 6.09, 14.208], [6.547, 0.236, 13.383], [0.986, 0.698, 16.273], [0.975, 8.259, 13.944], [3.812, 3.159, 21.716], [9.474, 8.438, 17.276], [3.655, 2.017, 16.183], [0.901, 5.551, 14.997], [5.884, 6.911, 21.829], [3.066, 1.29, 20.124], [2.019, 6.609, 20.284], [10.377, 6.555, 13.724], [3.307, 6.614, 18.196], [6.344, 4.438, 22.333], [1.464, 3.734, 17.141], [7.646, 7.55, 16.63], [9.013, 7.861, 14.863], [8.019, 4.56, 18.124], [7.173, 2.952, 21.413], [3.837, 4.653, 15.098], [0.424, 4.628, 18.109], [3.02, 9.694, 14.836], [4.25, 5.334, 18.732], [2.814, 5.148, 11.774], [8.523, 5.496, 13.809], [2.553, 2.848, 10.46], [3.485, 1.504, 12.26], [4.747, 2.128, 12.749], [7.298, 9.557, 15.816], [7.833, 5.557, 12.395], [0.315, 7.599, 17.343], [5.165, 9.906, 11.097], [6.539, 3.522, 17.636], [10.34, 4.222, 9.608]]}, "run_times": ["melt and quench of 2 cells with the learned potential PET-MAD, 64 runs (159 atoms): 2,230 to 5,603 s each on 4 vCPUs (AMD EPYC, Intel Xeon).", "r²SCAN relaxation, 128 runs (159 atoms): 107 to 1,411 s each on 16 vCPUs (AMD EPYC, Intel Xeon).", "HSE06 single point, 4 runs (159 atoms): 487 to 757 s each on 16 vCPUs (AMD EPYC, Intel Xeon)."]}